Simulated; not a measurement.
{"material": "I4₁/amd Sn(110) on Pmmn Cu₃Sn(021)", "family": "joints between two conductors", "design": {"substrate": "Cu3Sn", "film": "Sn", "fit": 1}, "method": "One abrupt interface between two stoichiometric slabs in vacuum, at 0 K, with the film strained to the substrate. Indices are on the axes of each space group's standard setting. Each crystal was relaxed beforehand in r²SCAN+rVV10 in VASP. The learned potential PET-MAD ranked its faces and endings, and with D3 chose the arrangement, and but for magnetic metals and some other magnets set the film's thinning and inner displacements and each slab's far face, which DFT holds as they are. r²SCAN+rVV10 in our DFT code (PAW, 480 eV, dipole correction) relaxed up to 6 Å on each side of the interface, and the same atoms of each slab alone, for up to three pairs of endings. The values are those of the pair with the highest work of separation less the cost of its two cuts, which is the potential's less what the bare slabs gain in DFT.", "check_against_measurements": {"summary": "The works were compared with published values for 30 pairs. The 6 pairs of solid elements, whose values rest on estimated surface energies, were 0.27 J/m² off (root mean square), but the 24 of a metal on a carbide, nitride or boride, mostly measured as liquid drops and then raised by 28% (the median by which the solid metals' calculated surface energies exceed their liquids' measured surface tensions), were 1.3 J/m² too high on average, and their differences hardly beat predicting none (1.15 against 1.26 J/m²). The work functions of 41 faces, nearly all of elements, were 0.31 eV off, and 0.11 eV too low on average. Works between other compounds, and the distance, are unchecked. About a fifth of the library was added after this comparison: most of its magnets, ordered alloys and semimetals, every crystal of over 24 atoms, and those with Pr, Nd or a noble gas.", "properties": {"work of separation": {"bar": "missed, with an error in a change of 1.18 J/m², against a bar of 0.45 and 1.44 for predicting no change", "least_change_taken_as_resolved": "1.45 J/m²"}, "contact potential": {"bar": "missed, with an error in a change of 0.41 eV, against a bar of 0.30 and 0.82 for predicting no change", "least_change_taken_as_resolved": "0.45 eV"}}}, "warnings": ["Nothing tests how far the two crystals would react in time, or whether this interface could be grown. Other faces, endings or oxygen contents can give very different values."], "substrate": {"formula": "Cu3Sn", "space_group": "Pmmn", "lattice_lengths_A": [4.282, 5.459, 4.757], "face": "(021)", "cells_in_the_ending": 1, "outer_planes_before_relaxing": "Cu₃Sn, Cu₃Sn at 0.9 Å, Cu₃Sn at 2.4 Å", "on_the_relaxed_bare_face": "each element's outermost atom lies at a depth of 0.0 Å for Sn and 0.2 Å for Cu", "bare_work_function_eV": 4.53}, "film": {"formula": "Sn", "space_group": "I4_1/amd", "lattice_lengths_A": [5.836, 5.836, 3.185], "face": "(110)", "cells_in_the_ending": 1, "outer_planes_before_relaxing": "Sn, Sn at 2.1 Å", "note": "The lattice lengths are the unstrained crystal's, and the bare levels the strained film's.", "bare_work_function_eV": 4.56}, "fit": "7 cells of Sn(110) on 2 of Cu₃Sn(021), with [1-10] along [100], in 93.9 Å² and 122 atoms; the film is strained by +3.8% and −1.6% in the plane and −0.8% along its normal", "values": {"work_of_separation_J_per_m2": 1.48, "shortest_distance_across_A": 2.58, "contact_potential_eV": 0.03}, "standard_errors": {}, "definitions": {"work_of_separation_J_per_m2": "The energy to part the interface into two relaxed slabs, with the film still strained.", "shortest_distance_across_A": "The shortest distance between an atom of the substrate and one of the film.", "contact_potential_eV": "The film's work function less the substrate's, on the bare faces that join."}, "search": ["the learned potential PET-MAD, with D3's dispersion, relaxed 32 placings, and has a work of separation of 1.59 J/m² for this one", "Cu₃Sn ends, before relaxing and in one cell of its face, in Cu₃Sn, Cu₃Sn at 0.9 Å, Cu₃Sn at 2.4 Å", "Sn ends, before relaxing and in one cell of its face, in Sn, Sn at 2.1 Å"], "other_endings": [], "bonding": "shortest distance across 2.58 Å (Sn–Cu, the film's atom first); contacts within 1.17 times their covalent radii and 0.7 Å of both atoms' shortest: Sn–Cu 20.2 per nm² at 2.58–3.06 Å, Sn–Sn 7.5 per nm² at 2.96–3.22 Å", "structure": {"cell_A": [[-8.564, 0.0, 0.0], [-4.282, -10.968, 0.0], [0.0, 0.0, 35.84]], "symbols": "Cu Cu Sn Cu Cu Sn Cu Cu Cu Cu Sn Cu Cu Sn Cu Cu Cu Cu Sn Cu Cu Sn Cu Cu Cu Cu Sn Cu Cu Sn Cu Cu Cu Cu Sn Cu Cu Sn Cu Cu Cu Cu Sn Cu Cu Sn Cu Cu Cu Cu Sn Cu Cu Sn Cu Cu Cu Cu Sn Cu Cu Sn Cu Cu Cu Cu Sn Cu Cu Sn Cu Cu Cu Cu Sn Cu Cu Sn Cu Cu Sn Sn Sn Sn Sn Sn Sn Sn Sn Sn Sn Sn Sn Sn Sn Sn Sn Sn Sn Sn Sn Sn Sn Sn Sn Sn Sn Sn Sn Sn Sn Sn Sn Sn Sn Sn Sn Sn Sn Sn Sn Sn", "substrate_atoms": 80, "positions_from_the_learned_potential_A": [[-8.57, -0.5, 7.03], [-8.57, -3.42, 7.11], [-8.57, -6.15, 6.77], [-8.57, -8.83, 7.11], [-6.43, -10.15, 7.61], [-6.43, -1.97, 7.33], [-6.43, -4.7, 7.63], [-6.43, -7.59, 7.66], [-8.57, -4.7, 9.2], [-8.57, -7.47, 9.28], [-8.57, -10.24, 9.31], [-8.57, -2.03, 9.26], [-6.42, -3.31, 9.87], [-6.42, -6.08, 9.95], [-6.43, -8.78, 9.99], [-6.42, -0.8, 9.99], [-8.56, -8.73, 11.52], [-8.56, -0.7, 11.56], [-8.56, -3.42, 11.56], [-8.56, -6.17, 11.58], [-6.41, -7.46, 12.31], [-6.43, -10.23, 12.27], [-6.42, -1.99, 12.28], [-6.42, -4.88, 12.39], [-8.58, -1.88, 13.78], [-8.57, -4.84, 13.86], [-8.55, -7.53, 13.95], [-8.57, -10.3, 13.89], [-6.46, -0.65, 14.55], [-6.5, -3.38, 14.65], [-6.41, -6.09, 14.64], [-6.4, -9.04, 14.73], [-8.52, -5.93, 16.16], [-8.53, -9.03, 16.2], [-8.6, -0.77, 16.22], [-8.56, -3.45, 16.59], [-6.35, -4.74, 16.98], [-6.34, -7.5, 16.99], [-6.43, -10.33, 16.97], [-6.36, -2.17, 17.11], [-4.29, -0.5, 7.03], [-4.29, -3.42, 7.11], [-4.29, -6.15, 6.77], [-4.28, -8.83, 7.11], [-10.71, -10.15, 7.61], [-2.15, -1.97, 7.33], [-2.14, -4.7, 7.63], [-10.71, -7.59, 7.66], [-4.28, -4.7, 9.2], [-4.28, -7.47, 9.28], [-4.28, -10.24, 9.31], [-4.28, -2.03, 9.26], [-2.14, -3.31, 9.87], [-10.7, -6.08, 9.95], [-10.71, -8.78, 9.99], [-2.14, -0.8, 9.99], [-4.28, -8.73, 11.52], [-4.28, -0.7, 11.56], [-4.28, -3.42, 11.56], [-4.28, -6.17, 11.58], [-10.71, -7.46, 12.32], [-10.71, -10.23, 12.26], [-2.14, -2.0, 12.29], [-2.15, -4.87, 12.4], [-4.29, -1.97, 13.83], [-4.27, -4.79, 13.91], [-4.28, -7.51, 13.96], [-4.29, -10.27, 13.88], [-2.17, -0.64, 14.57], [-2.06, -3.36, 14.71], [-10.7, -6.09, 14.66], [-10.71, -9.01, 14.69], [-4.23, -5.96, 16.26], [-4.28, -9.05, 16.22], [-4.32, -0.73, 16.22], [-4.29, -3.43, 16.1], [-2.13, -4.74, 17.03], [-10.6, -7.53, 16.99], [-10.73, -10.31, 16.86], [-2.2, -2.15, 17.27], [-10.69, -8.78, 29.07], [-4.26, -9.56, 27.14], [-10.69, -10.34, 25.03], [-4.22, -8.24, 23.02], [-10.56, -8.64, 21.05], [-3.98, -9.95, 18.88], [-6.4, -7.21, 29.07], [-8.55, -8.0, 27.14], [-6.41, -8.77, 25.03], [-8.56, -6.72, 22.97], [-6.38, -7.03, 20.96], [-8.37, -8.53, 18.95], [-10.69, -5.64, 29.07], [-4.26, -6.43, 27.14], [-10.69, -7.2, 25.03], [-4.21, -5.15, 22.97], [-10.56, -5.46, 20.9], [-4.06, -6.78, 19.04], [-6.4, -4.08, 29.07], [-8.55, -4.86, 27.14], [-6.41, -5.64, 25.03], [-8.43, -3.63, 23.05], [-6.28, -3.92, 20.9], [-8.42, -5.24, 18.77], [-2.12, -2.51, 29.07], [-4.26, -3.3, 27.14], [-2.12, -4.07, 25.03], [-4.24, -2.02, 22.99], [-1.94, -2.43, 21.08], [-4.2, -3.74, 18.66], [-6.4, -0.94, 29.07], [-8.55, -1.73, 27.14], [-6.41, -2.5, 25.03], [-8.44, -0.52, 22.96], [-6.14, -0.78, 20.8], [-8.33, -2.18, 19.02], [-6.4, -10.34, 29.07], [-4.26, -0.16, 27.14], [-2.12, -0.94, 25.03], [-8.46, -9.89, 22.99], [-6.07, -10.07, 21.09], [-3.54, -0.61, 19.17]], "relaxed_positions_A": [[-8.57, -0.5, 7.03], [-8.57, -3.42, 7.11], [-8.57, -6.15, 6.77], [-8.57, -8.83, 7.11], [-6.43, -10.15, 7.61], [-6.43, -1.97, 7.33], [-6.43, -4.7, 7.63], [-6.43, -7.59, 7.66], [-8.57, -4.7, 9.2], [-8.57, -7.47, 9.28], [-8.57, -10.24, 9.31], [-8.57, -2.03, 9.26], [-6.42, -3.31, 9.87], [-6.42, -6.08, 9.95], [-6.43, -8.78, 9.99], [-6.42, -0.8, 9.99], [-8.56, -8.73, 11.52], [-8.56, -0.7, 11.56], [-8.56, -3.42, 11.56], [-8.56, -6.17, 11.58], [-6.41, -7.45, 12.3], [-6.43, -10.22, 12.27], [-6.42, -1.98, 12.28], [-6.42, -4.87, 12.38], [-8.58, -1.87, 13.78], [-8.58, -4.85, 13.86], [-8.55, -7.54, 13.96], [-8.58, -10.3, 13.91], [-6.45, -0.63, 14.55], [-6.51, -3.36, 14.64], [-6.42, -6.08, 14.63], [-6.42, -9.05, 14.77], [-8.54, -5.92, 16.15], [-8.55, -9.01, 16.22], [-8.61, -0.78, 16.22], [-8.56, -3.44, 16.56], [-6.37, -4.73, 16.96], [-6.35, -7.47, 17.03], [-6.42, -10.3, 17.04], [-6.36, -2.17, 17.13], [-4.29, -0.5, 7.03], [-4.29, -3.42, 7.11], [-4.29, -6.15, 6.77], [-4.28, -8.83, 7.11], [-10.71, -10.15, 7.61], [-2.15, -1.97, 7.33], [-2.14, -4.7, 7.63], [-10.71, -7.59, 7.66], [-4.28, -4.7, 9.2], [-4.28, -7.47, 9.28], [-4.28, -10.24, 9.31], [-4.28, -2.03, 9.26], [-2.14, -3.31, 9.87], [-10.7, -6.08, 9.95], [-10.71, -8.78, 9.99], [-2.14, -0.8, 9.99], [-4.28, -8.73, 11.52], [-4.28, -0.7, 11.56], [-4.28, -3.42, 11.56], [-4.28, -6.17, 11.58], [-10.7, -7.46, 12.31], [-10.71, -10.22, 12.26], [-2.15, -1.99, 12.28], [-2.14, -4.88, 12.39], [-4.28, -1.94, 13.84], [-4.28, -4.81, 13.91], [-4.29, -7.52, 13.97], [-4.29, -10.28, 13.9], [-2.17, -0.62, 14.57], [-2.07, -3.35, 14.69], [-10.71, -6.09, 14.66], [-10.72, -9.0, 14.73], [-4.25, -5.95, 16.24], [-4.29, -9.06, 16.22], [-4.31, -0.71, 16.27], [-4.28, -3.43, 16.09], [-2.14, -4.73, 17.0], [-10.63, -7.52, 17.04], [-10.74, -10.32, 16.88], [-2.19, -2.17, 17.32], [-10.6, -8.91, 29.15], [-4.18, -9.69, 27.22], [-10.61, -10.47, 25.1], [-4.19, -8.18, 23.08], [-10.57, -8.86, 21.11], [-4.07, -9.92, 18.86], [-6.32, -7.34, 29.15], [-8.46, -8.13, 27.22], [-6.32, -8.9, 25.1], [-8.49, -6.64, 23.06], [-6.34, -7.25, 21.06], [-8.38, -8.52, 18.98], [-10.6, -5.77, 29.15], [-4.18, -6.56, 27.22], [-10.61, -7.34, 25.1], [-4.18, -5.06, 23.0], [-10.53, -5.66, 21.0], [-4.08, -6.74, 19.07], [-6.32, -4.21, 29.15], [-8.46, -4.99, 27.22], [-6.32, -5.77, 25.1], [-8.39, -3.56, 23.11], [-6.31, -4.14, 20.95], [-8.48, -5.16, 18.75], [-2.04, -2.64, 29.15], [-4.18, -3.43, 27.22], [-2.04, -4.2, 25.1], [-4.18, -1.95, 23.07], [-1.94, -2.61, 21.14], [-4.24, -3.76, 18.65], [-6.32, -1.07, 29.15], [-8.46, -1.86, 27.22], [-6.32, -2.63, 25.1], [-8.37, -0.46, 23.08], [-6.14, -0.99, 20.96], [-8.34, -2.09, 19.05], [-6.32, -10.48, 29.15], [-4.18, -0.29, 27.22], [-2.04, -1.07, 25.1], [-8.43, -9.79, 23.06], [-6.08, -10.27, 21.19], [-3.59, -0.65, 19.21]], "largest_force_eV_per_A": 0.041}, "run_times": ["structure search with the learned potential PET-MAD and D3 (122 atoms): 174 s on 16 vCPUs (AMD EPYC).", "r²SCAN+rVV10 relaxation of a slab in our DFT code, 3 runs (42 to 122 atoms): 69 to 521 s each on 16 vCPUs (Intel Xeon).", "r²SCAN+rVV10 single point of a slab in our DFT code, 3 runs (42 to 122 atoms): 36 to 504 s each on 16 vCPUs (AMD EPYC, Intel Xeon)."]}